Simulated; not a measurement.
{"formula": "Y3Fe2Ge3", "space_group": "Cmcm", "property": "orbital make-up of the electronic states", "method": {"name": "r²SCAN, with Löwdin's projections of the states", "program": "our DFT code", "known_error": "In our tests on 61 crystals, our DFT code and VASP agreed within 0.05 eV on a centre and 1 point on a share nine times in ten, but another choice of orbitals often changes a share by 10 to 60% of itself, and typically moves a centre by 0.1 eV, or by 0.3 for an early metal's d and 0.7 for a metal's p."}, "notes": ["Our DFT code projects the states on free atoms' orbitals, made orthogonal by Löwdin's method, and our own script averages over energy, so counts and shares are approximate.", "A shell's centre is the mean energy of the middle 80% of its filled states, over all its element's atoms, and its marks are the means around their 10% and 90% points. Its count includes its share of the bonds, so a formally empty shell has one too.", "Energies are from the Fermi level, and states are counted down to −12 eV, or −17 for Y 4d, Ge 4s and Ge 4p. A shell may have gaps between its marks, so its centre is a mean and needn't be a level. Weight in a distant band can pull a mark far out, and the centre too.", "Densities of states are of both spins, and are converged to about 5%, except beside narrow peaks and in dips. Those at the Fermi level are averaged over about 0.1 eV, so beside a steep edge they take in its tail.", "The rest of the states lies in shells that aren't named, such as most elements' outer s, or in no orbital, as between the atoms. Most metals' empty p shells aren't projected on, so their neighbours' counts and shares take in part of that weight.", "The d shell of Y is wide enough to take in part of the neighbours' states, so its weight in the filled states and at the Fermi level can be too high.", "The remaining notes are on the crystal's structure and ground state.", "r²SCAN puts the magnetic metals Cr, Fe and Co too low in energy beside many of their compounds, so one that has been made can seem unstable, most of all where that element is among its competing phases.", "r²SCAN can give a metal moments that are too large, or that the real one lacks, and can choose the wrong order."], "values": {"filled_shells": {"Y 4d": {"electrons_per_atom": 2.1, "centre_eV": -2.2, "lower_mark_eV": -7.1, "upper_mark_eV": -0.4}, "Fe 3d": {"electrons_per_atom": 6.7, "centre_eV": -2.63, "lower_mark_eV": -4.1, "upper_mark_eV": -0.6}, "Ge 4s": {"electrons_per_atom": 1.4, "centre_eV": -8.92, "lower_mark_eV": -10.3, "upper_mark_eV": -5.9}, "Ge 4p": {"electrons_per_atom": 3.2, "centre_eV": -2.77, "lower_mark_eV": -4.9, "upper_mark_eV": -1.1}}, "states_at_the_fermi_level_per_eV_per_atom": 0.46, "mean_states_per_eV_per_atom_in_ranges_from_the_fermi_level": {"−1.5 to 0 eV": 0.71, "−0.3 to 0 eV": 0.61, "0 to 0.3 eV": 0.4, "0 to 1.5 eV": 0.68}, "shares_at_the_fermi_level_percent": {"Fe 3d": 46, "Y 4d": 37, "Ge 4p": 9, "Ge 4s": 1, "the rest": 7}, "states_at_the_fermi_level_per_eV_per_atom_of_its_element": {"Y 4d": 0.46, "Fe 3d": 0.84, "Ge 4s": 0.014, "Ge 4p": 0.11}}, "structure": {"cell": {"a": 4.155, "b": 10.842, "c": 14.092}, "sites": [["Y", "4c", 0, 0.1403, 0.25], ["Y", "8f", 0, 0.4224, 0.114], ["Fe", "8f", 0, 0.279, 0.5831], ["Ge", "4c", 0, 0.8365, 0.25], ["Ge", "8f", 0, 0.117, 0.0415]], "relaxed_in": "r²SCAN", "starting_structure": "a guess, made by putting other elements into another crystal's structure, and relaxing or resizing it with learned potentials"}, "ground_state": {"method": "r²SCAN", "program": "our DFT code", "energy_above_hull_meV_per_atom": 77, "magnetic_order": "antiferromagnetic"}, "notes_on_the_results": {"notes": ["Within 1.5 eV of the Fermi level the density of states, per eV and atom and averaged over about 0.1 eV, is highest (0.96) at −1.40 eV. Within 1.5 eV of the Fermi level it is lowest (0.38) at +0.15 eV."]}, "run_times": {"this_property": ["Our DFT code, r²SCAN single point with density of states (16 atoms, 243 k-points, 1,445-point k-mesh for the density of states, spin-polarised): 9.2 min on 16 vCPUs (Intel Xeon)."]}}